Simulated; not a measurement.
{"formula": "YGe0.5Ga0.5", "space_group": "Cmcm", "property": "random alloy", "of": {"alloy": "YGe1-xGax", "x": 0.5}, "method": {"name": "r²SCAN on a special quasirandom cell of 60 atoms, at 0 K and without the entropy of mixing", "program": "The DFT code, and icet 4.0 for the arrangement", "known_error": "We have no test on such alloys, and in our tests on eight alloys of two metals, the mixing energy missed the measured or fitted one by 17 meV per atom on average, and by 48 in Cu–Au."}, "notes": ["The cell's spins were started in the ferromagnetic order that was found for YGa. No other start was tried, so a lower state may exist, and a real alloy's spins may be disordered. The mixing energy is taken from each end member's own lowest state, which for YGe has no moments.", "In our tests on metals, r²SCAN made strong magnets' moments 14% too large on average, and gave moments to many that have no magnetic order, which can also shift a mixing energy.", "The distances are means over each shared site's 2 nearest atoms."], "values": {"mixing_energy_meV_per_atom": -28.6, "interaction_parameter_eV_per_shared_site": -0.229, "formation_energy_eV_per_atom": -0.899, "net_spin_moment_μB_per_atom": 0.08, "mean_sizes_of_spin_moments_in_atomic_spheres_μB": {"Y": 0.06}, "density_g_per_cm3": 5.72, "volume_Å3_per_atom": 23.25, "volume_above_vegards_law_percent": -0.3, "mean_nearest_neighbour_distances_Å": {"Ge–Ge": 2.68, "Ge–Ga": 2.61, "Ga–Ga": 2.58}}, "structure": {"cell": {"a": 4.322, "b": 10.776, "c": 3.993}, "sites": [["Y", "4c", 0, 0.1395, 0.25], [{"Ge": 0.5, "Ga": 0.5}, "4c", 0, 0.4217, 0.25]], "relaxed_in": "r²SCAN", "starting_structure": "one between the relaxed YGe and YGa, both begun in the structure of YGe, which is a calculated one from the Materials Project"}, "ground_state": {"method": "r²SCAN", "program": "dft", "energy_above_hull_meV_per_atom": 12}, "notes_on_the_results": {"notes": ["Among measured and predicted phases the hull is of Y4Ge3 (I-43d), YGa2 (P6/mmm) and YGa (Cmcm), and lies 41 meV per atom below the end members in this structure, from which the mixing energy is taken.", "The mixing energy takes the end members on the cell's own k-points, and would be −28.5 meV per atom with them on their usual meshes. In our tests on small cells of metals, the k-points left errors of up to 4 meV per atom in the mixing energy.", "The structure is the supercell's average, in YGe's symmetry, and the atoms lie up to 0.07 Å from its sites. A learned potential took the relaxation's first steps, and DFT finished it.", "The formation energy is relative to hcp Y (ferromagnetic in r²SCAN, unlike the real metal; the moments lower that metal by about 40 meV per Y atom), diamond Ge and α-Ga.", "Another structure of this formula, one from OQMD in space group P2_1/m, lies 12 meV per atom below the crystal. That structure has a formation energy of −0.911 eV per atom and 23.2 Å³ per atom, and is listed with 8 atoms in its primitive cell. On its own mesh of k-points, that structure's gap is zero in r²SCAN."]}, "run_times": {"this_property": ["r²SCAN single point, 10 runs: from 5 s (4 atoms, 120 k-points, spin-polarised) to 14 s (4 atoms, 420 k-points, spin-polarised, light settings) on 4 vCPUs (AMD EPYC), summing to 90 s.", "r²SCAN single point, 2 runs (8 atoms, spin-polarised, light settings): 5 s (256 k-points) and 6 s (192 k-points) on 16 vCPUs (AMD EPYC).", "r²SCAN relaxation (4 atoms, 400 k-points, 5 steps): 10 s on 4 vCPUs (AMD EPYC).", "r²SCAN relaxation (4 atoms, 2,304 k-points, 5 steps): 13 s on 16 vCPUs (AMD EPYC).", "r²SCAN single point with band energies (4 atoms, 480 k-points, bands at 401 k-points): 10 s on 4 vCPUs (AMD EPYC).", "The learned potential PET-MAD, first guess at the structure, which DFT may not use (4 atoms): 11 s on 4 vCPUs (AMD EPYC).", "r²SCAN single point, 9 runs: from 7 s (4 atoms, 320 k-points, light settings) to 21 s (4 atoms, 320 k-points, spin-polarised, light settings) on 4 vCPUs (AMD EPYC), summing to 1.9 min.", "r²SCAN single point, 5 runs: from 9 s (8 atoms, 192 k-points, spin-polarised, light settings) to 28 min (60 atoms, 80 k-points, spin-polarised) on 16 vCPUs (AMD EPYC), summing to 29 min.", "r²SCAN relaxation, 4 runs: from 9 s (4 atoms, 400 k-points, spin-polarised, 4 steps) to 26 min (60 atoms, 36 k-points, spin-polarised, 5 steps) on 16 vCPUs (AMD EPYC), summing to 27 min.", "r²SCAN relaxation (4 atoms, 400 k-points, 4 steps): 12 s on 4 vCPUs (AMD EPYC).", "r²SCAN single point with band energies (4 atoms, 2,160 k-points, bands at 347 k-points, spin-polarised): 20 s on 16 vCPUs (AMD EPYC).", "The learned potential PET-OMat, relaxations of the shaken end members, with the choice of their supercell (60 atoms): 23 s on 4 vCPUs (AMD EPYC).", "icet and the learned potential PET-OMat, search for a special quasirandom structure, and its relaxation to start DFT from (60 atoms): 25 s on 4 vCPUs (AMD EPYC).", "Together these used 16 vCPU-hours.", "Its runs, timed or not, include those on its pure end members."]}}